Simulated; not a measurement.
{"formula": "Cs2Ni3PuF12", "space_group": "C2/m", "property": "orbital make-up of the electronic states", "method": {"name": "r²SCAN+U (U = 2.4 eV on Ni and 1 eV on Pu), with Löwdin's projections of the states", "program": "dft", "known_error": "We haven't tested it with a U on an f shell, and without a U another choice of orbitals often changes a share by 10 to 60% of itself, and typically moves a centre by 0.1 eV, or by 0.3 for an early metal's d and 0.7 for a metal's p."}, "notes": ["The DFT code projects the states on free atoms' orbitals, made orthogonal by Löwdin's method, and our own script averages over energy, so counts and shares are approximate.", "A shell's centre is the mean energy of the middle 80% of its filled states, over all its element's atoms, and its marks are the means around their 10% and 90% points. Its count includes its share of the bonds, so a formally empty shell has one too.", "What a shell has below the lowest energy that is counted, as in the 2s bands of N, O and F, is left out, so its count can be short.", "Energies are from the valence-band top, and states are counted down to −12 eV, or −17 for Cs 5p. A shell may have gaps between its marks, so its centre is a mean and needn't be a level. Weight in a distant band can pull a mark far out, and the centre too.", "The U lowers the filled states of the shell that it acts on and raises the empty ones, so these figures depend on its size.", "In reality the 5f states of Pu are much changed by spin–orbit coupling and by correlation, which are left out, so their figures are only a rough guide.", "The shares of the highest filled and the lowest empty state are means over any states that are degenerate with them. Those within 0.3 eV can differ, since a flatter band nearby can outweigh that state.", "The rest of the states lies in shells that aren't named, such as most elements' outer s, or in no orbital, as between the atoms. Most metals' empty p shells aren't projected on, so their neighbours' counts and shares take in part of that weight.", "The empty d shell of Cs isn't projected on, so the other atoms' shares take in part of that weight.", "The d shell of Pu is wide enough to take in part of the neighbours' states, so its weight in the filled states can be too high.", "These states are calculated without spin–orbit coupling, which would split Cs 5p.", "The remaining notes are on the crystal's structure and ground state.", "In our tests on five chlorides and bromides, the gap in r²SCAN with a U was up to 1.5 eV too narrow. We have tested no fluoride, whose gap may be several eV too narrow.", "r²SCAN+U can choose the wrong magnetic order, or give one to a crystal that really has none.", "With a U, an order of the d orbitals can distort a crystal far more than it really does."], "caution": "The crystal's structure or ground state is in some doubt; see the notes after the results.", "values": {"filled_shells": {"Cs 5p": {"electrons_per_atom": 6.0, "centre_eV": -6.55, "lower_mark_eV": -6.9, "upper_mark_eV": -5.6}, "Ni 3d": {"electrons_per_atom": 8.1, "centre_eV": -1.98, "lower_mark_eV": -5.0, "upper_mark_eV": -0.5}, "Pu 6d": {"electrons_per_atom": 1.1, "centre_eV": -5.08, "lower_mark_eV": -6.3, "upper_mark_eV": -3.6}, "Pu 5f": {"electrons_per_atom": 4.6, "centre_eV": -2.41, "lower_mark_eV": -4.6, "upper_mark_eV": -1.3}, "F 2p": {"electrons_per_atom": 5.6, "centre_eV": -3.65, "lower_mark_eV": -5.4, "upper_mark_eV": -1.6}}, "shares_within_0.3_eV_of_the_valence_band_top_percent": {"Ni 3d": 51, "F 2p": 47, "the rest": 2}, "shares_within_0.3_eV_of_the_conduction_band_bottom_percent": {"Pu 5f": 93, "F 2p": 5, "the rest": 2}, "shares_of_the_highest_filled_state_percent": {"F 2p": 53, "Ni 3d": 45, "the rest": 2}, "shares_of_the_lowest_empty_state_percent": {"Pu 5f": 94, "F 2p": 5, "the rest": 2}, "other_spins_edge_below_the_valence_band_top_eV": 0.27, "other_spins_edge_above_the_conduction_band_bottom_eV": 0.97, "top_and_bottom_have_opposite_spins": true}, "structure": {"cell": {"a": 12.971, "b": 7.463, "c": 7.446, "beta": 124.42}, "sites": [["Cs", "4i", 0.3889, 0, 0.6918], ["Ni", "2a", 0, 0, 0], ["Ni", "4e", 0.25, 0.25, 0], ["Pu", "2c", 0, 0, 0.5], ["F", "4i", 0.0953, 0, 0.3335], ["F", "4i", 0.3074, 0, 0.0396], ["F", "8j", 0.0999, 0.1949, 0.9936], ["F", "8j", 0.1396, 0.21, 0.6659]], "relaxed_in": "r²SCAN+U (U = 2.4 eV on Ni and 1 eV on Pu)", "starting_structure": "a calculated one from the Alexandria database"}, "ground_state": {"method": "r²SCAN+U", "program": "dft", "energy_above_hull_meV_per_atom": 39, "magnetic_order": "ferrimagnetic"}, "notes_on_the_results": {"notes": ["The highest energy at which Cs 5p holds most of the states is −6.17 eV, and the next band begins 0.05 eV above that.", "The remaining notes are on the crystal's structure and ground state.", "The crystal's relaxation began in space group R-3m with 18 atoms in the primitive cell, and didn't keep that symmetry.", "The ground state's moments on plutonium are the spins alone, without the orbital moments that spin–orbit coupling brings. The real moments on plutonium, and their order, may be quite different, or they may vanish.", "The electrons with a U may settle in several states, and this is the lowest that a search found in this cell."]}, "run_times": {"this_property": ["r²SCAN+U single point with density of states (18 atoms, 180 k-points, 1,089-point k-mesh for the density of states, spin-polarised): 3.0 min on 16 vCPUs (Intel Xeon)."]}}